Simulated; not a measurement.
{"formula": "LaCu3Ru4O12", "space_group": "Im-3", "property": "magnetocrystalline anisotropy and orbital moments", "method": {"name": "r²SCAN with spin–orbit coupling, by second variation with a local stand-in for r²SCAN's exchange–correlation kernel in the spins' response", "program": "dft", "known_error": "On 20 ferromagnetic metals in our tests, given their measured structures and orders, it had the measured easy direction for 15 and the anisotropy constant within a factor of two for 10, but another order can reverse its sign."}, "notes": ["These values belong to the calculated collinear order, which may well not be the real one, and another order would have others.", "The finest k-mesh has 216 points, with 120 empty bands and a smearing of 0.1 eV.", "In the calculated order, spins are opposed in all of the Cu–Ru pairs at 3.23 Å and in none of the Cu–Cu pairs at 3.74 Å. The real crystal's pattern can be another.", "The remaining notes are on the crystal's structure and ground state.", "r²SCAN binds monovalent Cu in oxides too weakly against divalent Cu and the metal, by about 0.1 eV for each Cu atom in our test against measurement. So it makes Cu₂O unstable against CuO and Cu, though the real one is stable.", "Without a U, r²SCAN can turn an insulating oxide or halide with moments into a metal.", "r²SCAN can give a metal moments that are too large, or that the real one lacks, and can choose the wrong order."], "caution": "The crystal's structure or ground state is in some doubt; see the notes after the results.", "structure": {"cell": {"a": 7.471}, "sites": [["La", "2a", 0, 0, 0], ["Cu", "6b", 0, 0.5, 0.5], ["Ru", "8c", 0.25, 0.25, 0.25], ["O", "24g", 0, 0.1727, 0.3084]], "relaxed_in": "r²SCAN", "starting_structure": "a calculated one from the Materials Project"}, "values": {"anisotropy_constant_MJ_per_m3": null}, "ground_state": {"method": "r²SCAN", "program": "dft", "energy_above_hull_meV_per_atom": 9, "magnetic_order": "ferrimagnetic"}, "notes_on_the_results": {"notes": ["None of the figures below is given as a value, since it is an oxide or a halide that comes out as a metal, which is often false and then spoils the anisotropy.", "Spin–orbit coupling is added to the collinear state by second variation. In r²SCAN the spin moments within atomic spheres are Cu −0.42, Ru 0.83, O 0.07 μB. The net spin moment gives μ₀M = 0.22 T.", "Orbital moments within atomic spheres, in second variation, with the spins along a, and positive where parallel to the atom's spin: La −0.002; Cu 0.026; Ru 0.060; O 0.005 μB.", "The remaining notes are on the crystal's structure and ground state.", "The ground state leaves out spin–orbit coupling, which is strong on Ru, and can change or remove the moments, and with them the order and any gap."]}, "run_times": {"this_property": ["r²SCAN single point with force-theorem magnetic anisotropy (20 atoms, 6×6×6 k-mesh, spin-polarised): 34 s on 16 vCPUs (AMD EPYC)."]}}